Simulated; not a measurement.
{"formula": "Y3MgPt8", "space_group": "R3m", "property": "plasma frequency and Fermi velocity", "method": {"name": "r²SCAN", "program": "The DFT code and BoltzTraP2 26.3.1", "known_error": "In our tests on 28 metals, its plasma frequencies missed the measured ones by 13% in the median and were mostly too high, most of all in the magnets Fe and FeSn, at 1.7 and 2.6 times the measured."}, "notes": ["BoltzTraP2 interpolated the bands from 98 irreducible k-points. The sums over the Fermi surface are at 300 K, without spin–orbit coupling. The plasma frequency is Drude's, unscreened. All electrons are taken to have one mean free path λ, which isn't calculated. Correlations that make electrons heavier are left out."], "values": {"plasma_frequency_eV": 3.31, "rms_fermi_velocity_1e5_m_per_s": 4.26, "resistivity_times_mean_free_path_1e-16_ohm_m2": 19.9, "lowest_plasma_frequency_eV": 3.29, "highest_plasma_frequency_eV": 3.36, "resistivity_times_mean_free_path_along_best_axis_1e-16_ohm_m2": 19.5, "resistivity_times_mean_free_path_along_worst_axis_1e-16_ohm_m2": 20.1}, "structure": {"cell": {"a": 5.376, "c": 26.332}, "sites": [["Y", "3a", 0, 0, 0], ["Y", "3a", 0, 0, 0.1275], ["Y", "3a", 0, 0, 0.512], ["Mg", "3a", 0, 0, 0.6356], ["Pt", "3a", 0, 0, 0.3168], ["Pt", "3a", 0, 0, 0.8171], ["Pt", "9b", 0.1668, 0.8332, 0.4006], ["Pt", "9b", 0.1676, 0.8324, 0.9005]], "relaxed_in": "r²SCAN", "starting_structure": "a calculated one from the Alexandria database"}, "ground_state": {"method": "r²SCAN", "program": "dft", "energy_above_hull_meV_per_atom": 38, "magnetic_order": "none"}, "notes_on_the_results": {"notes": ["The plasma frequency is 3.29 eV in the ab plane and 3.36 along c, with a root mean square of 3.31. On their own k-mesh, these sums have 0.42 states per eV and atom at the Fermi level.", "The resistivity times λ is 20.1 × 10⁻¹⁶ Ω m² in the ab plane and 19.5 along c, with a harmonic mean of 19.9."]}, "run_times": {"this_property": ["r²SCAN single point with band energies (12 atoms, 242 k-points, bands at 48 k-points): 31 s on 4 vCPUs (AMD EPYC).", "r²SCAN single point with band energies, 2 runs (12 atoms, 242 k-points): 14 s (bands at 98 k-points) and 35 s (bands at 320 k-points) on 16 vCPUs (AMD EPYC).", "BoltzTraP2, band interpolation and Boltzmann transport, 2 runs (12 atoms, 8 bands): 3 s (48 irreducible k-points) and 4 s (98 irreducible k-points) on 4 vCPUs (AMD EPYC).", "Together these used 16 vCPU-minutes."]}}